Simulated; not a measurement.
{"formula": "LiZrPdGa", "space_group": "F-43m", "property": "band gap", "method": {"name": "HSE06, without phonons or spin–orbit coupling, but for the values that name the coupling", "program": "dft", "known_error": "In our tests on nine compounds of Pd, Pt or Ir without moments, none an oxide, fluoride or chloride, HSE06 missed the measured gap by 0.3 eV on average, either way."}, "notes": ["HSE06's band edges were sought on its k-mesh, at points where the ground state's bands lie at or near their edges, and where its own levels pointed to a narrower gap. So a place that symmetry doesn't fix is usually taken from those bands, and is only rough.", "Coordinates of k are in the reciprocal axes of the conventional cell."], "values": {"band_gap_eV": 1.11, "gap_type": "indirect", "valence_top_at": "near k = (0.32, 0.32, 0)", "conduction_bottom_at": "X", "least_direct_gap_eV": 1.63, "least_direct_gap_at": "X", "band_gap_with_spin_orbit_eV": 1.1}, "structure": {"cell": {"a": 6.301}, "sites": [["Li", "4a", 0, 0, 0], ["Zr", "4c", 0.25, 0.25, 0.25], ["Pd", "4b", 0.5, 0.5, 0.5], ["Ga", "4d", 0.75, 0.75, 0.75]], "relaxed_in": "r²SCAN", "starting_structure": "a calculated one from the Alexandria database"}, "ground_state": {"method": "r²SCAN", "program": "dft", "energy_above_hull_meV_per_atom": 0, "band_gap_eV": 0.95, "magnetic_order": "none"}, "notes_on_the_results": {"notes": ["The gap with spin–orbit coupling is HSE06's, less the 0.01 eV that the coupling takes from the gap in r²SCAN on this structure."]}, "run_times": {"this_property": ["HSE06 single point with band energies (4 atoms, 6×6×6 k-mesh, bands at 4 k-points): 8 s on 16 vCPUs (AMD EPYC).", "r²SCAN+SOC single point with band energies (4 atoms, 5×5×5 k-mesh, with a search for the band edges over many further k-points): 21 s on 4 vCPUs (Intel Xeon).", "Together these used 3.5 vCPU-minutes.", "Of these, the runs added for a study of the band edges with spin–orbit coupling (methods run: r²SCAN+SOC) used 84 vCPU-seconds.", "A calculation may also rest on runs that weren't added for it."]}}